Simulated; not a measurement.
{"formula": "Ag2RhV2Se6", "space_group": "P-1", "property": "Bader charges", "method": {"name": "r²SCAN, with Bader's analysis of the density", "program": "our DFT code", "known_error": "In our tests on over 100 crystals, our DFT code's and VASP's mean charges of an element differed by 0.01 e in the median, and by about 0.3 e at most, in perchlorates, where our DFT code's match a calculation with all the electrons."}, "notes": ["A Bader charge is not an oxidation state: in a salt it's usually smaller, and in an alloy it also counts how the atoms share the space.", "Our own script averages the atoms' charges, and gives any maximum of the density on a bond between two like atoms of a non-metal or metalloid to those atoms.", "The remaining notes are on the crystal's structure and ground state.", "r²SCAN can choose the wrong magnetic order, or give one to a crystal that really has none."], "caution": "The crystal's structure or ground state is in some doubt; see the notes after the results.", "structure": {"cell": {"a": 6.029, "b": 6.13, "c": 7.759, "alpha": 78.16, "beta": 88.95, "gamma": 63.69}, "sites": [["Ag", "2i", 0.2911, 0.8612, 0.5077], ["Rh", "1a", 0, 0, 0], ["V", "2i", 0.2784, 0.3329, 0.9959], ["Se", "2i", 0.0445, 0.5996, 0.2113], ["Se", "2i", 0.3165, 0.7226, 0.8338], ["Se", "2i", 0.3684, 0.9285, 0.1887]], "relaxed_in": "r²SCAN", "starting_structure": "a calculated one from the Alexandria database"}, "values": {"mean_charges_e": {"Ag": 0.3, "Rh": 0.32, "V": 1.4, "Se": -0.62}, "mean_basin_volumes_Å3": {"Ag": 27.9, "Rh": 15.3, "V": 10.1, "Se": 26.6}}, "ground_state": {"method": "r²SCAN", "program": "our DFT code", "energy_above_hull_meV_per_atom": 41, "magnetic_order": "antiferromagnetic"}, "notes_on_the_results": {"notes": ["The remaining notes are on the crystal's structure and ground state.", "The crystal's relaxation began in space group C2/m with 11 atoms in the primitive cell, and didn't keep that symmetry.", "Against the structure on which the magnetic orders were first compared, the lowest one's relaxation strains the crystal by up to 5.8% and shifts atoms by up to 0.24 Å.", "Without a U, the gap in r²SCAN of a compound with moments on an open d shell can be several times too narrow."]}, "run_times": {"this_property": ["Our DFT code, r²SCAN single point with Bader charges (22 atoms, 96 k-points, spin-polarised): 4.0 min on 16 vCPUs (Intel Xeon)."]}}